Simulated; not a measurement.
{"formula": "BaFe2(P2O7)F2", "space_group": "Pmmn", "property": "refractive index and optical absorption", "method": {"name": "r²SCAN+U by independent particles, moved to HSE06's gap, without excitons, local fields, phonons or spin–orbit coupling", "program": "dft", "known_error": "We have no test on magnets, and in our tests on 54 other crystals with direct gaps over 1.2 eV, it missed the refractive index measured below the gap by 3% on average."}, "notes": ["In a magnet one shift for all transitions is crude, and those within an ion's own shell, which colour many such crystals, are missing.", "The onsets share the error of HSE06's gap. In our tests on 44 magnetic insulators of 3d metals, HSE06 missed the measured gap, mostly an edge of absorption, by 0.7 eV on average, and was usually too wide.", "The remaining notes are on the crystal's structure and ground state.", "In our tests on oxides, the gap in r²SCAN with a U missed measured ones by 0.5 eV on average, and was about as often too wide as too narrow.", "r²SCAN+U can choose the wrong magnetic order, or give one to a crystal that really has none."], "caution": "Some of these results are doubtful; see the notes after them.", "values": {"refractive_index_at_long_wavelengths": 1.65, "electronic_permittivity": 2.72, "refractive_index_at_589_nm": 1.67, "refractive_index_at_589_nm_by_polarisation": {"along a": 1.68, "along b": 1.65, "along c": 1.66}, "birefringence_at_long_wavelengths": 0.023, "birefringence_at_589_nm": 0.025, "abbe_number": 61, "onset_of_direct_absorption_at_1_per_μm_eV": 4.26, "onset_above_band_gap_eV": 0.11, "onset_of_direct_absorption_at_10_per_μm_eV": 7.17, "direct_absorption_at_589_nm_per_μm": 0, "efficiency_of_an_ideal_solar_cell_0.5_μm_thick_by_direct_absorption_percent": 0.0}, "structure": {"origin_choice": 2, "cell": {"a": 6.889, "b": 11.847, "c": 4.596}, "sites": [["Ba", "2a", 0.25, 0.25, 0.3911], ["Fe", "4c", 0, 0, 0], ["P", "4e", 0.25, 0.6257, 0.5134], ["O", "2b", 0.25, 0.75, 0.3705], ["O", "4e", 0.25, 0.5476, 0.252], ["O", "8g", 0.0657, 0.6166, 0.6924], ["F", "4e", 0.25, 0.1135, 0.8688]], "relaxed_in": "r²SCAN+U (U = 2.5 eV on Fe)", "starting_structure": "a measured one from the Crystallography Open Database"}, "ground_state": {"method": "r²SCAN+U", "program": "dft", "energy_above_hull_meV_per_atom": 0, "magnetic_order": "antiferromagnetic"}, "notes_on_the_results": {"notes": ["Every transition is moved up by 0.65 eV, which makes the least direct gap 4.14 eV, as in HSE06. That is also its band gap.", "The transition across r²SCAN+U's least direct gap is forbidden or nearly so: its Kane energy 2|p|²/m is under 0.01 eV. No transition at that point up to 3.0 eV higher has a mean Kane energy of 1 eV.", "Some polarisation reaches 1 per μm at 4.24 eV, but from 5.06 to 5.58 eV none does, and only at 5.84 eV do they all. By axis, it is first reached at 4.24 eV along a, 5.84 eV along b and 5.59 eV along c. In between, the strongest absorption falls back to 0.01 per μm, at 4.46 eV.", "A weaker band lies below the main absorption, and the onset at 1 per μm may be either's."]}, "run_times": {"this_property": ["HSE06 single point (56 atoms, 8 k-points, spin-polarised): 9.5 min on 32 vCPUs (Intel Xeon).", "r²SCAN+U single point with independent-particle optics, 2 runs (56 atoms, 48 k-points, spin-polarised): 1.7 min (1 k-point for the optics, 146 empty bands) and 92 min (222 empty bands) on 16 vCPUs.", "Together these used 30 vCPU-hours."]}}